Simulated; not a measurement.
{"material": "amorphous SiO₂/largely crystalline HfO₂ with an oxide layer of 75% Mg and 25% Ca", "family": "dipole layers between amorphous silica and largely crystalline hafnia", "design": {"dopant": "Mg", "codopant": "Ca", "share": 25}, "added_cations_1e14_per_cm2": {"Ca": 1.81, "Mg": 5.44}, "method": "Learned potentials made this structure. NEP89 quenched the two films, and PET-MAD relaxed them, and then, with every mass set to 25 u, melted the middle of the stack at 5000 K, held it at 3200 K for 4.5 ps, cooled it to 1400 K in 9 ps and then to 100 K, and relaxed it. r²SCAN at 500 eV (PAW, Γ point, dipole correction) then relaxed it for up to 12 steps, towards 0.12 eV/Å. Atoms tagged 0 stayed where the potentials put them, and those tagged 2 moved as one body. The undoped stacks' and crystalline oxides' values were calculated beforehand in the DFT code, with the same PAW files. A threshold shift is the vacuum step of a blank, which is the same stack with a layer of HfO₂, less this stack's.", "check_against_measurements": "This method missed its check: for six elements, differences between mean shifts were 0.32 V off, where 0.25 was allowed and predicting no change gives 0.44. That supports a large change's direction, and not its size. The other quantities are unchecked. No measured shift was compared for Ca.", "limits": "There is no silicon channel, gate metal or fixed charge, and the layer was put at the interface by hand. The potentials have no explicit long-range electrostatics. PET-MAD's energies favour large dipoles more than r²SCAN's do, so it probably exaggerates differences between layers. The slab's free faces can set its gap. The melt's height is fixed by an assumed volume for each oxide, which the added thickness mostly repeats.", "note": "This is one small glass. Its step scatters from glass to glass by 0.6 to 1.2 V, depending on the layer, so only the mean of many is a prediction. A state's shares are as the DFT code divides it among the atoms, and another division would give other shares.", "zero_of_the_shifts": "The blank only adds HfO₂ to HfO₂, which should shift nothing, yet its vacuum step lies 0.26 ± 0.05 V from that of the stack with no layer, for an unknown cause. So the zero of these shifts is unsure by about that much, and those from the blank were mostly more negative than the measured ones.", "threshold_shift_of_all_cells_V": {"mean": -0.391, "standard_error": 0.074, "cells": 128, "mean_from_the_stack_with_no_layer": -0.126}, "r2SCAN": {"vacuum_step_hafnia_less_silica_eV": -0.698, "slab_gap_eV": 4.057, "highest_filled_state_shares": {"Si": 0.0, "O": 0.95, "Hf": 0.03, "Mg": 0.01, "Ca": 0.01}, "lowest_empty_state_shares": {"Si": 0.01, "O": 0.41, "Hf": 0.58, "Mg": 0.0, "Ca": 0.0}, "threshold_shift_V": -0.811, "largest_force_left_eV_per_angstrom": 0.107, "dopants": {"Ca": {"effective_coordination_number": 4.68, "oxygen_bond_angstrom": 2.351, "share_of_its_oxygens_on_Si": 0.7, "share_of_its_oxygens_on_Hf": 0.3}, "Mg": {"effective_coordination_number": 4.46, "oxygen_bond_angstrom": 2.066, "share_of_its_oxygens_on_Si": 0.5, "share_of_its_oxygens_on_Hf": 0.55}}, "Si_O_Si_bridges": 43, "oxygens_on_one_Si": 11, "O_O_bonds": 0}, "structure_from_the_learned_potentials": {"cell_angstrom": [10.5, 10.5, 28.0], "elements": "Si O O O O O O Si O Si O O Si O Si Si O O O O O O O Si O Si Si Si O Si O O Si O Si O O O Si Si O O O O O O Si Si O O O O O O Si Si O O O O O Si Si O O O O Si O Si O Si O Hf Hf O Hf Hf Hf O O Hf Hf O O Hf Hf O Hf O O O O O O O Hf O Hf Hf O O O Hf O O O O O O Hf O O Hf O O O Hf O O O Hf O O O Hf O Hf O O O O O O O Hf Hf O Hf Hf O O O O Mg Mg O Mg O O Mg Mg O O O Ca Ca O O Mg", "tags": "0001010101010001011001101010100111000001011010011110001100101100101111101222212122212212112121222111122122112211111112222221122111212121122121111111111111111111", "positions_angstrom": [[4.192, 7.309, 6.164], [10.113, 2.678, 6.84], [5.676, 0.878, 5.042], [3.89, 5.597, 12.621], [7.445, 2.252, 6.548], [3.063, 7.79, 11.7], [2.158, 2.069, 6.319], [9.579, 9.133, 9.609], [2.629, 6.923, 5.937], [0.893, 2.609, 14.308], [1.363, 6.406, 8.265], [2.385, 5.292, 10.542], [7.486, 5.762, 8.499], [6.693, 7.176, 8.386], [5.198, 10.013, 5.862], [9.427, 1.278, 10.203], [8.448, 8.192, 6.298], [7.849, 5.368, 10.019], [4.541, 9.74, 12.366], [10.499, 6.681, 5.897], [5.989, 3.708, 5.175], [2.59, 10.033, 10.568], [0.554, 9.579, 8.964], [3.377, 1.341, 7.115], [1.735, 1.328, 13.597], [1.363, 6.176, 6.637], [5.051, 5.754, 13.819], [5.959, 2.256, 5.925], [7.391, 1.056, 13.627], [1.162, 3.162, 7.001], [6.44, 9.789, 6.883], [8.955, 6.007, 12.192], [1.361, 4.997, 9.287], [9.294, 10.228, 10.777], [8.837, 1.728, 7.145], [5.156, 6.067, 5.805], [8.263, 9.516, 8.701], [6.666, 4.734, 7.545], [5.213, 7.354, 9.003], [7.914, 5.252, 13.254], [4.788, 8.552, 5.258], [8.009, 3.655, 13.235], [4.962, 5.986, 9.782], [4.737, 2.256, 7.025], [8.786, 2.139, 11.403], [1.644, 3.34, 8.556], [6.424, 5.077, 5.951], [8.471, 2.112, 13.034], [4.734, 4.456, 14.736], [0.156, 4.043, 14.645], [1.112, 1.947, 15.871], [8.926, 6.031, 7.815], [8.643, 1.626, 8.753], [3.774, 10.405, 6.531], [3.912, 3.103, 14.132], [9.253, 6.028, 10.594], [4.245, 7.67, 7.762], [7.83, 5.786, 5.45], [4.93, 8.671, 9.954], [1.404, 4.589, 6.314], [1.337, 6.324, 12.94], [3.85, 9.135, 11.061], [8.938, 6.659, 6.305], [8.978, 0.225, 6.533], [9.807, 1.774, 13.921], [2.813, 1.052, 8.612], [10.415, 5.039, 10.044], [1.64, 0.274, 9.497], [0.56, 1.406, 10.012], [2.535, 6.235, 11.914], [9.544, 7.594, 10.177], [8.029, 9.513, 7.091], [0.177, 6.615, 15.809], [9.555, 1.479, 22.531], [4.307, 9.312, 21.43], [0.809, 7.873, 22.954], [6.056, 1.477, 22.531], [1.146, 2.993, 17.591], [9.555, 6.728, 22.53], [4.262, 9.896, 19.308], [2.557, 8.196, 21.137], [7.805, 9.315, 21.433], [2.557, 6.725, 22.527], [3.055, 7.384, 17.919], [0.803, 5.432, 22.896], [0.806, 4.062, 21.428], [9.626, 5.43, 18.858], [7.801, 5.435, 22.903], [2.414, 0.278, 18.857], [0.837, 9.524, 19.343], [7.807, 2.627, 22.957], [9.687, 8.955, 17.436], [6.057, 2.948, 21.142], [4.02, 9.765, 14.944], [7.808, 7.876, 22.958], [4.306, 7.873, 22.956], [7.805, 4.065, 21.431], [8.763, 1.094, 16.936], [7.689, 8.306, 17.067], [6.112, 0.099, 18.805], [7.739, 9.315, 19.129], [2.556, 2.945, 21.136], [4.304, 2.624, 22.956], [4.282, 8.185, 16.465], [7.801, 0.186, 22.906], [9.544, 0.226, 20.946], [7.896, 1.374, 19.307], [5.055, 7.179, 14.531], [0.809, 2.624, 22.955], [2.552, 0.221, 20.945], [2.506, 5.666, 18.738], [6.332, 4.087, 17.165], [8.164, 6.494, 18.012], [2.258, 0.261, 15.196], [2.495, 9.775, 17.101], [5.77, 6.979, 17.282], [2.656, 7.462, 15.398], [0.807, 9.312, 21.429], [9.555, 8.2, 21.142], [6.052, 0.225, 20.946], [0.803, 0.183, 22.898], [4.306, 4.063, 21.428], [2.553, 5.471, 20.944], [5.891, 1.719, 17.743], [4.348, 4.743, 19.113], [6.056, 6.725, 22.53], [6.05, 5.474, 20.944], [6.2, 5.461, 18.526], [0.544, 1.429, 18.702], [2.314, 4.592, 17.056], [4.307, 0.182, 22.901], [9.585, 3.943, 17.391], [6.057, 8.198, 21.142], [2.938, 2.078, 18.073], [9.544, 5.475, 20.945], [7.735, 2.639, 17.817], [9.518, 0.064, 18.721], [9.556, 2.949, 21.142], [2.556, 1.476, 22.528], [1.064, 8.078, 16.878], [4.306, 5.431, 22.9], [8.198, 8.865, 15.258], [7.812, 4.237, 19.322], [0.634, 6.692, 18.49], [4.501, 2.926, 17.07], [3.693, 8.351, 13.662], [0.728, 9.443, 15.136], [9.481, 5.04, 15.744], [8.228, 5.94, 14.638], [2.375, 3.661, 14.046], [5.335, 0.7, 13.536], [1.656, 5.519, 14.828], [6.347, 5.522, 12.819], [4.665, 2.57, 12.8], [0.892, 4.248, 19.32], [9.822, 7.719, 14.061], [5.081, 4.284, 11.068], [5.98, 9.465, 17.105], [4.04, 1.984, 15.304], [8.867, 0.254, 15.136]]}, "structure_after_r2SCAN": {"cell_angstrom": [10.5, 10.5, 28.0], "elements": "Si O O O O O O Si O Si O O Si O Si Si O O O O O O O Si O Si Si Si O Si O O Si O Si O O O Si Si O O O O O O Si Si O O O O O O Si Si O O O O O Si Si O O O O Si O Si O Si O Hf Hf O Hf Hf Hf O O Hf Hf O O Hf Hf O Hf O O O O O O O Hf O Hf Hf O O O Hf O O O O O O Hf O O Hf O O O Hf O O O Hf O O O Hf O Hf O O O O O O O Hf Hf O Hf Hf O O O O Mg Mg O Mg O O Mg Mg O O O Ca Ca O O Mg", "tags": "0001010101010001011001101010100111000001011010011110001100101100101111101222212122212212112121222111122122112211111112222221122111212121122121111111111111111111", "positions_angstrom": [[4.192, 7.309, 6.164], [10.113, 2.678, 6.84], [5.676, 0.878, 5.042], [4.115, 5.598, 12.493], [7.445, 2.252, 6.548], [3.232, 7.782, 11.614], [2.158, 2.069, 6.319], [9.582, 9.141, 9.602], [2.629, 6.923, 5.937], [1.166, 2.559, 14.045], [1.363, 6.406, 8.265], [2.455, 5.296, 10.464], [7.486, 5.762, 8.499], [6.693, 7.176, 8.386], [5.198, 10.013, 5.862], [9.447, 1.288, 10.186], [8.448, 8.192, 6.298], [7.872, 5.357, 10.013], [4.628, 9.821, 12.251], [10.499, 6.681, 5.897], [5.989, 3.708, 5.175], [2.592, 9.99, 10.528], [0.548, 9.589, 8.941], [3.377, 1.341, 7.115], [2.003, 1.287, 13.311], [1.363, 6.176, 6.637], [5.267, 5.735, 13.691], [5.959, 2.256, 5.925], [7.597, 1.038, 13.568], [1.162, 3.162, 7.001], [6.44, 9.789, 6.883], [9.127, 5.962, 12.146], [1.402, 4.983, 9.265], [9.31, 10.242, 10.766], [8.837, 1.728, 7.145], [5.156, 6.067, 5.805], [8.263, 9.516, 8.701], [6.666, 4.734, 7.545], [5.213, 7.354, 9.003], [8.117, 5.235, 13.244], [4.788, 8.552, 5.258], [8.247, 3.642, 13.327], [4.99, 5.992, 9.781], [4.737, 2.256, 7.025], [8.811, 2.205, 11.339], [1.644, 3.34, 8.556], [6.424, 5.077, 5.951], [8.646, 2.102, 12.992], [4.947, 4.432, 14.597], [0.426, 3.986, 14.388], [1.429, 1.886, 15.597], [8.926, 6.031, 7.815], [8.643, 1.626, 8.753], [3.774, 10.405, 6.531], [4.189, 3.092, 13.874], [9.31, 6.016, 10.546], [4.245, 7.67, 7.762], [7.83, 5.786, 5.45], [4.994, 8.722, 9.876], [1.404, 4.589, 6.314], [1.557, 6.298, 12.86], [3.917, 9.177, 10.988], [8.938, 6.659, 6.305], [8.978, 0.225, 6.533], [10.076, 1.714, 13.688], [2.813, 1.052, 8.612], [10.444, 5.015, 9.987], [1.643, 0.264, 9.491], [0.579, 1.406, 10.0], [2.735, 6.216, 11.81], [9.559, 7.594, 10.152], [8.029, 9.513, 7.091], [0.492, 6.558, 15.634], [9.946, 1.407, 22.217], [4.698, 9.24, 21.116], [1.2, 7.801, 22.64], [6.447, 1.405, 22.217], [1.514, 2.94, 17.311], [9.946, 6.656, 22.216], [4.648, 9.836, 18.963], [2.948, 8.124, 20.823], [8.196, 9.243, 21.119], [2.948, 6.653, 22.213], [3.4, 7.362, 17.707], [1.194, 5.361, 22.582], [1.197, 3.99, 21.114], [10.007, 5.37, 18.564], [8.192, 5.363, 22.589], [2.79, 0.253, 18.559], [1.23, 9.454, 19.017], [8.198, 2.555, 22.643], [10.034, 8.906, 17.156], [6.448, 2.876, 20.828], [4.355, 9.747, 14.777], [8.199, 7.805, 22.644], [4.697, 7.802, 22.642], [8.196, 3.993, 21.117], [9.194, 1.038, 16.672], [8.062, 8.214, 16.757], [6.506, 0.037, 18.491], [8.124, 9.258, 18.836], [2.948, 2.873, 20.822], [4.695, 2.552, 22.642], [4.63, 8.182, 16.287], [8.192, 0.114, 22.592], [9.935, 0.154, 20.632], [8.271, 1.324, 19.016], [5.342, 7.164, 14.378], [1.2, 2.552, 22.641], [2.943, 0.149, 20.631], [2.888, 5.609, 18.451], [6.731, 4.037, 16.86], [8.533, 6.417, 17.731], [2.54, 0.208, 14.905], [2.778, 9.758, 16.818], [6.104, 6.937, 17.069], [2.955, 7.48, 15.208], [1.198, 9.24, 21.115], [9.946, 8.128, 20.828], [6.443, 0.153, 20.632], [1.194, 0.111, 22.584], [4.697, 3.991, 21.115], [2.944, 5.399, 20.63], [6.29, 1.646, 17.408], [4.718, 4.656, 18.792], [6.448, 6.653, 22.216], [6.441, 5.402, 20.63], [6.585, 5.388, 18.235], [0.942, 1.385, 18.443], [2.599, 4.601, 16.726], [4.698, 0.11, 22.587], [9.972, 3.868, 17.122], [6.448, 8.126, 20.828], [3.323, 2.048, 17.74], [9.935, 5.403, 20.631], [8.126, 2.576, 17.523], [9.9, 0.016, 18.428], [9.947, 2.878, 20.828], [2.948, 1.404, 22.214], [1.402, 8.03, 16.694], [4.697, 5.36, 22.586], [8.577, 8.797, 14.974], [8.196, 4.162, 19.019], [1.013, 6.643, 18.273], [4.916, 2.866, 16.754], [3.946, 8.313, 13.531], [0.996, 9.436, 14.84], [9.796, 4.99, 15.521], [8.444, 5.957, 14.604], [2.646, 3.604, 13.81], [5.555, 0.676, 13.518], [1.97, 5.435, 14.713], [6.579, 5.478, 12.729], [4.98, 2.64, 12.548], [1.286, 4.188, 19.018], [10.217, 7.646, 13.832], [5.476, 4.264, 10.982], [6.382, 9.406, 16.801], [4.385, 1.91, 14.977], [9.38, 0.121, 14.917]]}, "run_times": ["melt and quench of 2 cells with the learned potential PET-MAD, 64 runs (160 atoms): 2,763 to 6,867 s each on 4 vCPUs (AMD EPYC).", "r²SCAN relaxation, 128 runs (160 atoms): 96 to 1,149 s each on 16 vCPUs (AMD EPYC, Intel Xeon).", "HSE06 single point, 4 runs (160 atoms): 396 to 776 s each on 16 vCPUs (AMD EPYC, Intel Xeon)."]}